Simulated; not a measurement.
{"formula": "PtGaTaO6", "space_group": "P4_2nm", "property": "spin–orbit splittings at the band edges", "method": {"name": "r²SCAN with spin–orbit coupling", "program": "dft", "known_error": "In our tests on 11 semiconductors with no atom heavier than tellurium, r²SCAN's split-off energies were typically 5% under the measured ones (in Carrier and Wei, arXiv:cond-mat/0403409), while its gaps are usually too narrow, and its spin splittings have had only one test against measurement (Sakano et al., arXiv:1205.3005)."}, "notes": ["The bands, and so the gap, were made self-consistent with spin–orbit coupling, with no atom moved.", "Coordinates of k are in the reciprocal axes of the conventional cell.", "The remaining notes are on the crystal's structure and ground state.", "In our tests on compounds of Rh, Ir, Pd, Pt or Au with oxygen or a halogen, the gap in r²SCAN was typically 30 to 50% narrower than HSE06's, which may itself be too wide."], "caution": "Some of these results are doubtful; see the notes after them.", "structure": {"cell": {"a": 4.619, "c": 9.177}, "sites": [["Pt", "2a", 0, 0, 0], ["Ga", "2a", 0, 0, 0.3332], ["Ta", "2a", 0, 0, 0.6669], ["O", "4c", 0.1928, 0.1928, 0.169], ["O", "4c", 0.1939, 0.1939, 0.5015], ["O", "4c", 0.1982, 0.1982, 0.829]], "relaxed_in": "r²SCAN", "starting_structure": "a calculated one from the Alexandria database"}, "values": {"r²SCAN_gap_without_the_coupling_eV": 1.52, "r²SCAN_gap_with_the_coupling_eV": 1.55, "valence_top_at": "near k = (0.42, 0.42, 0.5)", "conduction_bottom_at": "Γ", "valence_spin_splitting_meV": 68, "conduction_spin_splitting_meV": 0, "conduction_spin_splitting_coefficient_α_eV_Å": 0.08}, "ground_state": {"method": "r²SCAN", "program": "dft", "energy_above_hull_meV_per_atom": 27, "magnetic_order": "none"}, "notes_on_the_results": {"notes": ["r²SCAN's gap with the coupling, 1.55 eV, is well under HSE06's with spin–orbit coupling, 2.85, which can make the spin splittings many times too large.", "Without the coupling, neither edge is a threefold level that lies clear of the other bands, so no split-off energy is given.", "Spins at the valence edge: the band's two branches lie 68 meV apart. The edge lies 0.160 Å⁻¹ from A, where time reversal makes them meet, and 28 meV higher than the band there. At A the level is fourfold, or nearly, so no one linear coefficient describes it. In the directions that were tried, a step of 0.004 Å⁻¹ parts the two levels nearest the gap as an α of up to 0.07 eV Å would, which doesn't count.", "Spins at the conduction edge: the band's two branches lie within 1 meV of each other. Near Γ they part by 2αk, with a linear coefficient α of 0.08 eV Å across [0 0 1] and next to nothing along it. The spins circle round the point at right angles to k, in Rashba's pattern. Their component along any one axis makes up at most 50% of their squared length, with each direction of k weighted by its splitting squared. Rashba's pattern makes up 100% of the spins' squared length, with the same weights."]}, "run_times": {"this_property": ["r²SCAN+SOC single point with band energies (18 atoms, 75 k-points, with a search for the band edges over many further k-points): 37 s on 16 vCPUs (AMD EPYC)."]}}